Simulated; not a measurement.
{"formula": "CuInAl4S8", "space_group": "R3m", "property": "infrared spectrum", "method": {"name": "r²SCAN, from the harmonic vibrations at Γ and the Born charges", "program": "dft", "known_error": "In our tests of r²SCAN on 200 measured infrared and Raman lines of 41 crystals, half of the frequencies were within 1.6% and nine in ten within 7%, soft ones worst, but no intensity was compared with a measurement."}, "notes": ["By symmetry, the optical modes are 10A1 + 13E, seen in both Raman and infrared spectra; and 3A2, seen in neither.", "Only a few kinds of bond are examined in naming a mode's motion, so it may also stretch others.", "The lines are at their harmonic, transverse frequencies. Stability away from Γ wasn't calculated. Intensities are areas, averaged over directions and for a mole of the formula as it's written. A relative one has the largest as 100, and is null where symmetry forbids the line. Brackets give the direction of the field that is absorbed. Only the main shares of the kinetic energy are given.", "The remaining notes are on the crystal's structure and ground state.", "r²SCAN puts Cu's and Ag's filled d levels too high, so such a compound's gap is typically 0.6 to 1.1 eV too narrow, and can close."], "structure": {"cell": {"a": 7.128, "c": 17.661}, "sites": [["Cu", "3a", 0, 0, 0], ["In", "3a", 0, 0, 0.3699], ["Al", "3a", 0, 0, 0.7504], ["Al", "9b", 0.1571, 0.8429, 0.21], ["S", "3a", 0, 0, 0.1311], ["S", "3a", 0, 0, 0.6179], ["S", "9b", 0.1605, 0.8395, 0.4658], ["S", "9b", 0.1705, 0.8295, 0.9499]], "relaxed_in": "r²SCAN", "starting_structure": "a calculated one from the Materials Project"}, "values": {"infrared_active_lines": 23, "strongest_line_cm-1": 375, "its_intensity_km_per_mol": 2377, "total_intensity_km_per_mol": 7740, "highest_polar_longitudinal_frequency_cm-1": 459, "lines": [{"frequency_cm-1": 84, "symmetry": "E (⊥ c)", "relative_intensity": 0, "raman_active": true, "kinetic_energy": "In 55%, S 23%, Al 18%"}, {"frequency_cm-1": 97, "symmetry": "A1 (∥ c)", "relative_intensity": 0, "raman_active": true, "kinetic_energy": "Cu 63%, In 24%"}, {"frequency_cm-1": 119, "symmetry": "E (⊥ c)", "relative_intensity": 0, "raman_active": true, "kinetic_energy": "Cu 71%, S 20%"}, {"frequency_cm-1": 125, "symmetry": "A2", "relative_intensity": null, "raman_active": false, "kinetic_energy": "Al 52%, S 48%"}, {"frequency_cm-1": 143, "symmetry": "A1 (∥ c)", "relative_intensity": 3, "raman_active": true, "kinetic_energy": "S 41%, Al 24%, In 22%"}, {"frequency_cm-1": 159, "symmetry": "E (⊥ c)", "relative_intensity": 2, "raman_active": true, "kinetic_energy": "Al 51%, S 43%"}, {"frequency_cm-1": 170, "symmetry": "E (⊥ c)", "relative_intensity": 2, "raman_active": true, "kinetic_energy": "S 57%, Al 43%"}, {"frequency_cm-1": 198, "symmetry": "A2", "relative_intensity": null, "raman_active": false, "kinetic_energy": "S 99%"}, {"frequency_cm-1": 210, "symmetry": "E (⊥ c)", "relative_intensity": 0, "raman_active": true, "kinetic_energy": "S 84%, Al 15%"}, {"frequency_cm-1": 214, "symmetry": "E (⊥ c)", "relative_intensity": 2, "raman_active": true, "kinetic_energy": "S 89%"}, {"frequency_cm-1": 228, "symmetry": "A1 (∥ c)", "relative_intensity": 0, "raman_active": true, "kinetic_energy": "S 63%", "motion": "stretches Cu–S"}, {"frequency_cm-1": 251, "symmetry": "E (⊥ c)", "relative_intensity": 13, "raman_active": true, "kinetic_energy": "S 72%, Al 18%"}, {"frequency_cm-1": 270, "symmetry": "A1 (∥ c)", "relative_intensity": 32, "raman_active": true, "kinetic_energy": "S 69%, In 17%"}, {"frequency_cm-1": 286, "symmetry": "E (⊥ c)", "relative_intensity": 6, "raman_active": true, "kinetic_energy": "S 71%, Al 25%", "motion": "stretches Al–S"}, {"frequency_cm-1": 304, "symmetry": "E (⊥ c)", "relative_intensity": 60, "raman_active": true, "kinetic_energy": "S 56%, Al 41%", "motion": "stretches Al–S"}, {"frequency_cm-1": 314, "symmetry": "A2", "relative_intensity": null, "raman_active": false, "kinetic_energy": "S 52%, Al 48%", "motion": "stretches Al–S"}, {"frequency_cm-1": 324, "symmetry": "E (⊥ c)", "relative_intensity": 5, "raman_active": true, "kinetic_energy": "S 88%"}, {"frequency_cm-1": 333, "symmetry": "A1 (∥ c)", "relative_intensity": 2, "raman_active": true, "kinetic_energy": "S 92%"}, {"frequency_cm-1": 341, "symmetry": "E (⊥ c)", "relative_intensity": 31, "raman_active": true, "kinetic_energy": "S 71%, Al 28%", "motion": "stretches Al–S"}, {"frequency_cm-1": 344, "symmetry": "A1 (∥ c)", "relative_intensity": 29, "raman_active": true, "kinetic_energy": "S 53%, Al 46%", "motion": "stretches Al–S"}, {"frequency_cm-1": 362, "symmetry": "A1 (∥ c)", "relative_intensity": 13, "raman_active": true, "kinetic_energy": "Al 60%, S 39%"}, {"frequency_cm-1": 375, "symmetry": "E (⊥ c)", "relative_intensity": 100, "raman_active": true, "kinetic_energy": "Al 51%, S 49%", "motion": "stretches Al–S"}, {"frequency_cm-1": 388, "symmetry": "A1 (∥ c)", "relative_intensity": 13, "raman_active": true, "kinetic_energy": "S 86%", "motion": "stretches Al–S"}, {"frequency_cm-1": 422, "symmetry": "E (⊥ c)", "relative_intensity": 0, "raman_active": true, "kinetic_energy": "Al 66%, S 31%", "motion": "stretches Al–S"}, {"frequency_cm-1": 424, "symmetry": "A1 (∥ c)", "relative_intensity": 5, "raman_active": true, "kinetic_energy": "S 71%, Al 27%", "motion": "stretches Al–S"}, {"frequency_cm-1": 427, "symmetry": "A1 (∥ c)", "relative_intensity": 8, "raman_active": true, "kinetic_energy": "Al 74%, S 26%", "motion": "stretches Al–S"}]}, "ground_state": {"method": "r²SCAN", "program": "dft", "energy_above_hull_meV_per_atom": 29, "magnetic_order": "none"}, "notes_on_the_results": {"notes": ["The Born charges, as means over directions and each element's atoms, are 0.54 for Cu, 3.36 for In, 3.12 for Al and −2.05 for S. A line's dipole needn't follow from the mean Born charges, since their principal values run from −2.95 to −1.80 for S."]}, "run_times": {"this_property": ["r²SCAN DFPT Γ-point phonons, permittivity and Born charges with their ground state (14 atoms, 108 k-points, further k-points of its own for the field's response): 25 s on 16 vCPUs (AMD EPYC)."]}}